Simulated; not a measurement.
{"formula": "SrPuGeO5", "space_group": "C2/c", "property": "effective masses", "method": {"name": "r²SCAN without spin–orbit coupling or phonons, as the bare bands' conductivity masses, averaged over each edge's carriers at 300 K", "program": "The DFT code and BoltzTraP2 26.3.1"}, "notes": ["A carrier's mass is the harmonic mean over directions.", "The distance to the next band is the least at one k-point, among the states within 0.1 eV of the edge.", "A density-of-states mass is that of one band with both spins which would hold as many carriers.", "The moments are held in their order, which a real crystal may have lost at 300 K. Another order, even of nearly the same energy, can halve or double a heavy mass.", "Values are capped at 50 mₑ. A heavier mass is only rough, and the interpolation's noise can make it far too light.", "In reality an actinide's 5f bands are much changed by spin–orbit coupling and by correlation, which are left out, so the figures for any edge that is made of them are only a rough guide.", "Coordinates of k are in the reciprocal axes of the conventional cell.", "The remaining notes are on the crystal's structure and ground state.", "A partly filled 5f shell has several states in r²SCAN, and a calculation can end in one that is up to 0.1 eV per atom above the lowest, with another gap and another ranking of the magnetic orders.", "r²SCAN puts the filled 5f levels of plutonium too high and the empty ones too low, so the real gap may be much wider than r²SCAN's, as it was by 1.5 to 2 eV in our tests of three dioxides.", "r²SCAN can choose the wrong magnetic order, or give one to a crystal that really has none."], "caution": "Some of these results are doubtful; see the notes after them.", "values": {"electron_mass_mₑ": 8.7, "electron_masses_by_direction_mₑ": {"at 4° from c": 4.2, "at 4° from the normal to the bc plane": 9.6, "along b": "over 50"}, "electron_density_of_states_mass_mₑ": 8.1, "effective_density_of_conduction_states_at_300_K_per_cm3": 5.8e+20, "conduction_bottom_at": "near k = (0, 0.52, 0)", "distance_to_the_next_conduction_band_of_its_spin_eV": 0.16, "distance_to_the_conduction_bottom_of_the_other_spin_eV": 1.16, "hole_mass_mₑ": 4.4, "hole_masses_by_direction_mₑ": {"along c": 1.6, "along b": "over 50", "normal to the bc plane": "over 50"}, "hole_density_of_states_mass_mₑ": 5.2, "effective_density_of_valence_states_at_300_K_per_cm3": 3e+20, "valence_top_at": "zone-boundary point k = (0, 1, 0)", "distance_to_the_next_valence_band_of_its_spin_eV": 0.3, "distance_to_the_valence_top_of_the_other_spin_eV": 2.07}, "structure": {"cell": {"a": 7.058, "b": 9.645, "c": 7.722, "beta": 110.85}, "sites": [["Sr", "4e", 0, 0.3391, 0.25], ["Pu", "4a", 0, 0, 0], ["Ge", "4e", 0, 0.6802, 0.25], ["O", "4e", 0, 0.0869, 0.25], ["O", "8f", 0.1152, 0.2132, 0.6297], ["O", "8f", 0.1686, 0.4334, 0.9118]], "relaxed_in": "r²SCAN", "starting_structure": "a calculated one from the Alexandria database"}, "ground_state": {"method": "r²SCAN", "program": "dft", "energy_above_hull_meV_per_atom": 74, "magnetic_order": "ferromagnetic", "kind_of_order_is_decided_in_this_method": false}, "notes_on_the_results": {"notes": ["The conduction band comes within 0.02 eV of its bottom at the zone-boundary point k = (0, 1, 0) too.", "Electrons, whose edge lies at a point near k = (0, 0.52, 0): 4.16 mₑ at 4° from c, 9.56 at 4° from the normal to the bc plane and 500 along b, with a harmonic mean of 8.65. Their band comes within 0.02 eV of that edge at the zone-boundary point k = (0, 1, 0), where the gap counts as direct. Their density-of-states mass, that of one band with both spins which would hold as many carriers as all their valleys do, is 8.13 mₑ. At the edge's own wavevector, the next band of its spin lies 0.46 eV higher. Among the states within 0.1 eV of the edge, that vertical distance falls to about 0.16 eV. The other spin's edge lies about 1.16 eV higher.", "Holes, whose edge lies at the zone-boundary point k = (0, 1, 0): 1.55 mₑ along c, 60 along b and 73 normal to the bc plane, with a harmonic mean of 4.45. Their density-of-states mass, that of one band with both spins which would hold as many carriers as all their valleys do, is 5.19 mₑ. At the edge's own wavevector, the next band of its spin lies 0.39 eV lower. Among the states within 0.1 eV of the edge, that vertical distance falls to about 0.30 eV. The other spin's edge lies about 2.07 eV lower.", "HSE06 puts the conduction bottom at Γ, so the electrons' masses may differ from these.", "The gap of these bands, 0.83 eV, is well under HSE06's, 3.08, so their edges may be other states than the real ones, or have other shapes.", "The remaining notes are on the crystal's structure and ground state.", "The ground state's moments on plutonium are the spins alone, without the orbital moments that spin–orbit coupling brings. The real moments on plutonium, and their order, may be quite different, or they may vanish.", "The magnetic order is undecided, since the lowest states are too close to rank with confidence."], "on_the_method": {"known_error": "We have no test on magnets or on bands as narrow as its electrons' and holes', whose masses depend strongly on the functional, and whose real carriers often hop as small polarons."}}, "run_times": {"this_property": ["r²SCAN single point with band energies, 5 runs (16 atoms, 192 k-points, spin-polarised): from 58 s (bands at 320 k-points) to 1.9 min (bands at 296 k-points) on 16 vCPUs, summing to 7.0 min.", "BoltzTraP2, band interpolation and Boltzmann transport (16 atoms, 7 bands, 600 irreducible k-points): 7 s on 4 vCPUs (Intel Xeon).", "Together these used 1.9 vCPU-hours."]}}